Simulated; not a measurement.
{"formula": "Tl2SnS3", "space_group": "C2/m", "property": "phonon spectrum", "method": {"name": "harmonic phonons by finite displacements in r²SCAN+rVV10", "program": "Our DFT code for the forces and phonopy 4.13 for the interpolation, with our own scripts for the force constants and sums", "known_error": "In our tests of r²SCAN, 11 of 136 crystals with a measured structure had an imaginary mode, and in 7 crystals whose lowest mode was at 20i to 73i cm⁻¹, VASP's lay within 9 cm⁻¹ of it."}, "notes": ["The force constants are from frozen waves at 6 distinct wavevectors, on a superlattice that is at least 7 Å across.", "The LO–TO splitting is from Born charges and ε∞ found by perturbation theory in our DFT code with r²SCAN.", "The optical frequencies at Γ are without the shift of the longitudinal modes.", "The zone's boundary is listed only where a wave doubles the cell.", "The dispersion's lines are in the reciprocal axes of the conventional cell, and run from Γ up to the wave that doubles the primitive cell. A point with * is interpolated, which is least sure for the lowest branches, and can make a real mode imaginary. At ζ = 0 the longitudinal modes have their shift for that direction. On a superlattice under 10 Å across, a low mode with * can be off by half or more, as one was in our test of HfVGe.", "A negative frequency is an imaginary one.", "Wavevectors q are in the reciprocal axes of the conventional cell.", "The vibrations are calculated without spin–orbit coupling, which can shift them with such heavy atoms.", "The remaining notes are on the crystal's structure and ground state.", "A real form can lie above another if it is made at high pressure or temperature. DFT can also misrank two forms, as r²SCAN puts rutile above anatase, and hcp Co above bcc.", "Without spin–orbit coupling, a narrow gap in r²SCAN+rVV10 of a compound of Sb, Te, Hg or Tl can be too wide as well as too narrow.", "With spin–orbit coupling a gap in r²SCAN+rVV10 is usually too narrow, so it needn't be nearer the real one than the gap without."], "caution": "Some of these results are doubtful; see the notes after them.", "structure": {"cell": {"a": 22.97, "b": 3.851, "c": 7.376, "beta": 93.69}, "sites": [["Tl", "4i", 0.0076, 0, 0.2535], ["Tl", "4i", 0.1614, 0, 0.7854], ["Sn", "4i", 0.3496, 0, 0.7224], ["S", "4i", 0.2172, 0, 0.2815], ["S", "4i", 0.4099, 0, 0.4742], ["S", "4i", 0.4139, 0, 0.9874]], "relaxed_in": "r²SCAN+rVV10", "starting_structure": "a measured one from the Crystallography Open Database"}, "values": {"has_imaginary_modes": true, "most_imaginary_frequency_cm-1": -12, "most_imaginary_at": "q = (1/2, 1/2, 0)", "highest_frequency_cm-1": 380, "optical_frequencies_at_gamma_cm-1": [8, 22, 23, 31, 32, 32, 44, 45, 47, 48, 53, 62, 64, 75, 78, 86, 86, 103, 104, 113, 114, 130, 134, 179, 192, 284, 289, 307, 313, 348, 349, 369, 371], "highest_longitudinal_frequency_at_gamma_cm-1": 380, "frequencies_at_zone_boundary_cm-1": {"q = (1/2, 1/2, 0)": [-12, 34, 35, 38, 40, 42, 46, 47, 49, 51, 53, 60, 66, 70, 78, 81, 93, 94, 119, 125, 134, 135, 140, 141, 161, 164, 192, 194, 294, 294, 321, 322, 339, 347, 349, 352], "q = (1, 0, 0)": [6, 10, 19, 21, 22, 26, 30, 33, 34, 36, 45, 48, 51, 52, 56, 58, 77, 84, 87, 90, 103, 104, 112, 115, 132, 132, 196, 203, 284, 289, 311, 314, 348, 349, 373, 378], "q = (0, 0, 1/2)": [17, 22, 22, 23, 30, 31, 34, 34, 46, 46, 50, 50, 52, 54, 55, 60, 70, 71, 96, 97, 107, 109, 120, 120, 160, 161, 172, 174, 284, 289, 308, 311, 360, 365, 370, 374], "q = (1, 0, 1/2)": [23, 24, 24, 26, 29, 30, 31, 34, 44, 45, 46, 47, 50, 57, 57, 59, 73, 74, 96, 97, 106, 107, 120, 120, 159, 160, 170, 173, 284, 289, 307, 311, 359, 365, 370, 373], "q = (1/2, 1/2, 1/2)": [32, 33, 34, 35, 41, 42, 48, 48, 48, 48, 50, 50, 83, 85, 88, 88, 90, 91, 114, 114, 123, 124, 149, 149, 175, 175, 183, 183, 294, 294, 321, 322, 341, 343, 356, 356]}, "dispersion_cm-1": {"(ζ, 0, 0)": {"ζ = 0": [0, 0, 0, 8, 22, 23, 31, 32, 33, 44, 45, 47, 48, 53, 62, 64, 75, 86, 86, 88, 103, 104, 113, 114, 130, 134, 192, 205, 284, 289, 312, 313, 348, 349, 371, 380], "ζ = 1/2*": [4, 9, 12, 17, 22, 24, 29, 33, 35, 39, 46, 48, 51, 53, 57, 62, 76, 85, 87, 89, 103, 104, 112, 114, 130, 133, 194, 204, 284, 289, 311, 314, 348, 349, 372, 379], "ζ = 1": [6, 10, 19, 21, 22, 26, 30, 33, 34, 36, 45, 48, 51, 52, 56, 58, 77, 84, 87, 90, 103, 104, 112, 115, 132, 132, 196, 203, 284, 289, 311, 314, 348, 349, 373, 378]}, "(0, ζ, 0)": {"ζ = 0": [0, 0, 0, 8, 22, 23, 31, 32, 33, 44, 45, 48, 53, 53, 62, 64, 75, 78, 86, 86, 103, 104, 114, 130, 134, 159, 179, 192, 289, 307, 313, 313, 348, 349, 369, 371], "ζ = 1/2*": [-12, 34, 35, 38, 40, 42, 46, 47, 49, 51, 53, 60, 66, 70, 78, 81, 93, 94, 119, 125, 134, 135, 140, 141, 161, 164, 192, 194, 294, 294, 321, 322, 339, 347, 349, 352], "ζ = 1": [6, 10, 19, 21, 22, 26, 30, 33, 34, 36, 45, 48, 51, 52, 56, 58, 77, 84, 87, 90, 103, 104, 112, 115, 132, 132, 196, 203, 284, 289, 311, 314, 348, 349, 373, 378]}, "(0, 0, ζ)": {"ζ = 0": [0, 0, 0, 22, 23, 23, 31, 32, 33, 44, 47, 48, 51, 53, 62, 65, 75, 78, 86, 103, 104, 108, 113, 114, 134, 163, 179, 192, 284, 289, 307, 313, 349, 368, 371, 376], "ζ = 1/4*": [9, 14, 23, 26, 28, 31, 31, 32, 35, 43, 47, 49, 52, 54, 59, 62, 73, 74, 99, 100, 101, 108, 117, 118, 140, 165, 177, 185, 284, 289, 307, 312, 354, 368, 370, 375], "ζ = 1/2": [17, 22, 22, 23, 30, 31, 34, 34, 46, 46, 50, 50, 52, 54, 55, 60, 70, 71, 96, 97, 107, 109, 120, 120, 160, 161, 172, 174, 284, 289, 308, 311, 360, 365, 370, 374]}}, "density_of_states": {"bin_width_cm-1": 20, "percent_of_modes": [2, 17, 17, 9, 7, 6, 7, 6, 5, 3, 0, 0, 0, 0, 5, 5, 1, 8, 3], "percent_imaginary": 0.4}, "mean_frequency_cm-1": null, "zero_point_energy_meV_per_atom": null, "vibrational_entropy_J_per_K_mol_atoms": null, "isochoric_heat_capacity_J_per_K_mol_atoms": null}, "ground_state": {"method": "r²SCAN+rVV10", "program": "our DFT code", "energy_above_hull_meV_per_atom": 18, "magnetic_order": "none"}, "notes_on_the_results": {"notes": ["There are imaginary modes at 1 of the 6 wavevectors that were calculated. The lowest calculated mode is 12i cm⁻¹ at q = (1/2, 1/2, 0). It has 100% of its kinetic energy on Tl, and moves the atoms mostly along c. Tl moves furthest. So the crystal would probably distort at 0 K, unless zero-point motion prevents it. Heat can make such a structure stable, which harmonic phonons can't show.", "The sums over the modes don't count as values, since they need every mode to be real. With every imaginary mode, which is 0.4% of all, taken as a real one of the same size, the sums over the zone give a mean frequency of 137 cm⁻¹, a zero-point energy of 25.5 meV per atom, and at 298 K an entropy of 45.0 and a heat capacity of 23.6 J/(K·mol of atoms). The lowest gap in the spectrum runs from 205 to 284 cm⁻¹.", "The remaining notes are on the crystal's structure and ground state.", "The crystal lies 18 meV per atom above another structure of this formula, one from our own calculations in space group Pnma."]}, "run_times": {"this_property": ["Our DFT code, r²SCAN+rVV10 single point, 97 runs: from 9 s (12 atoms, 120 k-points) to 35 s (24 atoms, 60 k-points) on 16 vCPUs (AMD EPYC), summing to 36 min.", "Our DFT code, r²SCAN DFPT permittivity and Born charges with their ground state (12 atoms, 80 k-points, further k-points of its own for the field's response): 91 s on 16 vCPUs (AMD EPYC).", "phonopy, phonon spectrum and thermal properties from given force constants (12 atoms): 4 s on 4 vCPUs (AMD EPYC).", "phonopy, phonon density of states from given force constants (12 atoms): 2 s on 4 vCPUs (AMD EPYC).", "phonopy, phonon dispersion from given force constants (12 atoms): 2 s on 4 vCPUs (AMD EPYC).", "Together these used 10 vCPU-hours."]}}